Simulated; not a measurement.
{"formula": "C22H18O6", "space_group": "C2", "property": "spin–orbit splittings at the band edges", "method": {"name": "r²SCAN with spin–orbit coupling", "program": "dft", "known_error": "In our tests on 11 semiconductors with no atom heavier than tellurium, r²SCAN's split-off energies were typically 5% under the measured ones (in Carrier and Wei, arXiv:cond-mat/0403409), while its gaps are usually too narrow, and its spin splittings have had only one test against measurement (Sakano et al., arXiv:1205.3005)."}, "notes": ["The bands, and so the gap, were made self-consistent with spin–orbit coupling, with no atom moved.", "Coordinates of k are in the reciprocal axes of the conventional cell.", "The remaining notes are on the crystal's structure and ground state.", "In a crystal of molecules, the gap in r²SCAN+rVV10 was typically 35 to 45% narrower than by G₀W₀ in our tests."], "values": {"r²SCAN_gap_without_the_coupling_eV": 2.31, "r²SCAN_gap_with_the_coupling_eV": 2.31, "valence_top_at": "zone-boundary point k = (1, 0, −0.5)", "conduction_bottom_at": "zone-boundary point k = (1, 0, 0)", "valence_spin_splitting_meV": 0, "valence_spin_splitting_coefficient_α_eV_Å": "under 0.05", "conduction_spin_splitting_meV": 0, "conduction_spin_splitting_coefficient_α_eV_Å": "under 0.05"}, "structure": {"cell": {"a": 21.832, "b": 3.67, "c": 12.538, "beta": 124.9}, "sites": [["C", "4c", 0.0084, 0, 0.0684], ["C", "4c", 0.024, 0.1999, 0.7799], ["C", "4c", 0.0446, 0.1609, 0.9091], ["C", "4c", 0.0527, 0.1484, 0.3325], ["C", "4c", 0.072, 0.0019, 0.4458], ["C", "4c", 0.078, 0.3197, 0.7615], ["C", "4c", 0.1165, 0.2601, 0.0134], ["C", "4c", 0.149, 0.9741, 0.5604], ["C", "4c", 0.1498, 0.406, 0.8663], ["C", "4c", 0.1689, 0.3816, 0.9926], ["C", "4c", 0.2252, 0.6191, 0.3453], ["H", "4c", 0.0306, 0.8829, 0.457], ["H", "4c", 0.0631, 0.3588, 0.6637], ["H", "4c", 0.0964, 0.2475, 0.3236], ["H", "4c", 0.1315, 0.2338, 0.1114], ["H", "4c", 0.1895, 0.5012, 0.847], ["H", "4c", 0.1932, 0.7599, 0.3741], ["H", "4c", 0.2243, 0.4565, 0.0749], ["H", "4c", 0.2069, 0.337, 0.3207], ["H", "4c", 0.2195, 0.7527, 0.2623], ["O", "4c", 0.064, 0.8292, 0.1514], ["O", "4c", 0.167, 0.8221, 0.6608], ["O", "4c", 0.1986, 0.1338, 0.544]], "relaxed_in": "r²SCAN+rVV10", "starting_structure": "a measured one from the Crystallography Open Database"}, "ground_state": {"method": "r²SCAN+rVV10", "program": "dft", "energy_above_hull_meV_per_atom": 242, "magnetic_order": "none"}, "notes_on_the_results": {"notes": ["Without the coupling, neither edge is a threefold level that lies clear of the other bands, so no split-off energy is given.", "Spins at the valence edge: the band's two branches lie within 1 meV of each other. Near the zone-boundary point k = (1, 0, −0.5) they have no splitting that is linear in k, or one with a coefficient under 0.05 eV Å.", "Spins at the conduction edge: the band's two branches lie within 1 meV of each other. Near the zone-boundary point k = (1, 0, 0) they have no splitting that is linear in k, or one with a coefficient under 0.05 eV Å.", "The remaining notes are on the crystal's structure and ground state.", "Its volume ends 6% smaller than in the measured structure from which it began. The calculation leaves out thermal and zero-point expansion."]}, "run_times": {"this_property": ["r²SCAN single point (46 atoms, 24 k-points): 16 s on 4 vCPUs (AMD EPYC).", "r²SCAN single point (46 atoms, 120 k-points): 19 s on 16 vCPUs (AMD EPYC).", "r²SCAN single point with band energies, 3 runs (46 atoms, 24 k-points): from 10 s (bands at 11 k-points) to 20 s (bands at 63 k-points) on 16 vCPUs (AMD EPYC), summing to 49 s.", "r²SCAN+SOC single point with band energies (46 atoms, 24 k-points, with a search for the band edges over many further k-points): 68 s on 16 vCPUs (AMD EPYC).", "Together these used 37 vCPU-minutes."]}}